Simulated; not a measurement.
{"formula": "KBeGaBr4", "space_group": "P2_1/m", "property": "relaxed structure and formation energy", "method": {"name": "r²SCAN+rVV10", "program": "dft"}, "notes": ["The hull is built from a list of measured and predicted phases of these elements, in the same method. Most of those were relaxed by a learned potential and then loosely by DFT, which in a few left the potential's cell as it was.", "A label such as Br1 counts that element's sites, in the structure's order.", "The formation energy is relative to bcc K, hcp Be, α-Ga and solid Br₂.", "Our list of phases has no other structure of this formula, so none was compared.", "The gap of a halide in r²SCAN+rVV10 is typically 25 to 35% too narrow, by our tests."], "values": {"formation_energy_eV_per_atom": -1.213, "energy_above_hull_meV_per_atom": 56, "cohesive_energy_eV_per_atom": 3.18, "band_gap_eV": 4.11, "gap_is_direct": false, "least_direct_gap_eV": 4.3, "density_g_per_cm3": 3.62, "volume_Å3_per_atom": 28.67, "magnetic_order": "none", "dimensions_of_bonding": 3, "is_polar": false, "nearest_neighbours_Å": {"Be–Br": 2.17, "Ga–Br": 3.02, "K–Br": 3.19}, "neighbours": {"K": "9 Br at 3.19 to 3.62 Å and 1 Be at 3.62 Å", "Be": "4 Br (1 at 2.17, 1 at 2.19 and 2 at 2.20 Å) [BeBr₄ tetrahedron, angles 103 to 115°]", "Ga": "5 Br (2 at 3.02, 2 at 3.21 and 1 at 3.22 Å) [3 more Br at 3.65 to 3.76 Å]", "Br1": "1 Be at 2.17 Å, 1 K at 3.19 Å and 1 Ga at 3.22 Å", "Br2": "1 Be at 2.19 Å and 4 K (1 at 3.29, 1 at 3.51 and 2 at 3.62 Å)", "Br3": "1 Be at 2.20 Å, 2 Ga at 3.02 and 3.21 Å and 2 K at 3.33 and 3.44 Å"}, "shortest_distances_of_other_pairs_Å": {"Be–Ga": 3.6}, "lowest_mixture_of_other_formulas": [{"formula": "KGaBr3", "space_group": "P2_1/c", "share_of_atoms": 0.357, "formation_energy_eV_per_atom": -1.361, "structure_is_from": "OQMD"}, {"formula": "BeBr2", "space_group": "Ibam", "share_of_atoms": 0.321, "formation_energy_eV_per_atom": -1.137, "structure_is_from": "the Materials Project"}, {"formula": "K2BeBr4", "space_group": "P2_1/m", "share_of_atoms": 0.25, "formation_energy_eV_per_atom": -1.668, "structure_is_by_analogy": true}, {"formula": "Ga", "share_of_atoms": 0.071}], "energy_above_that_mixture_meV_per_atom": 56}, "structure": {"cell": {"a": 6.716, "b": 7.014, "c": 8.988, "beta": 108.52}, "sites": [["K", "2e", 0.2046, 0.25, 0.032], ["Be", "2e", 0.8048, 0.25, 0.2233], ["Ga", "2e", 0.271, 0.25, 0.5612], ["Br", "2e", 0.5839, 0.25, 0.3544], ["Br", "2e", 0.6605, 0.25, 0.968], ["Br", "4f", 0.0175, 0.0037, 0.2912]], "relaxed_in": "r²SCAN+rVV10", "before_relaxation": {"source": "a calculated one from the Alexandria database", "space_group": "P2_1/m", "cell": {"a": 6.988, "b": 7.188, "c": 9.394, "beta": 105.22}, "sites": [["K", "2e", 0.2208, 0.25, 0.0356], ["Be", "2e", 0.8001, 0.25, 0.2243], ["Ga", "2e", 0.2378, 0.25, 0.5318], ["Br", "2e", 0.5777, 0.25, 0.3491], ["Br", "2e", 0.68, 0.25, 0.9849], ["Br", "4f", 0.0006, 0.0063, 0.2865]]}}, "notes_on_the_results": {"notes": ["DFT reaches this structure both by itself and after a learned potential has taken the relaxation's first steps. No distortion of lower symmetry was looked for, except any that an order of spins or orbitals brings, so the crystal may be unstable against one.", "Through its 4 Br, Be shares an edge with 1 Ga, and corners with 3 Ga. Through its 5 Br, Ga shares edges with 1 Be and 2 Ga, and corners with 3 Be. That count leaves out K.", "No moments survive from a start with parallel spins.", "The band gap is indirect, from a point near k = (0, 0.42, 0.5) to the zone-boundary point k = (0, 0, 0.5). The least direct gap lies at a point near k = (0.04, 0, 0.39). Here k is in the reciprocal axes of the conventional cell."], "on_the_method": {"known_error": "On compounds with a large volume per atom in our tests, it missed measured formation enthalpies by 0.06 eV per atom and volumes by 1.7% on average. Its competing phases and elements may have used any of our builds. Put on one zero, their energies agreed within 0.13 meV per atom in nine of ten, but about one magnetic run in fifty ended in another state."}}, "run_times": {"relaxation_and_ground_state": ["The learned potential PET-MAD, first guess at the structure, which DFT may not use (14 atoms): 16 s on 4 vCPUs (AMD EPYC).", "r²SCAN+rVV10 single point, 2 runs (14 atoms, 24 k-points, spin-polarised): 25 to 30 s each on 4 vCPUs (Intel Xeon).", "r²SCAN+rVV10 relaxation, 4 runs (14 atoms): from 4 s (3×3×3 k-mesh, 2 steps) to 13 s (24 k-points, 9 steps) on 16 vCPUs (Intel Xeon), summing to 32 s.", "r²SCAN+rVV10 single point with band energies, 3 runs (14 atoms, 24 k-points): from 8 s (bands at 54 k-points) to 20 s (bands at 57 k-points) on 16 vCPUs (Intel Xeon), summing to 41 s.", "Together these used 24 vCPU-minutes."]}}